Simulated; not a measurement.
{"formula": "YInAl", "space_group": "P-6m2", "property": "electric field gradients and quadrupole couplings", "method": {"name": "r²SCAN", "program": "dft", "known_error": "In our tests on 74 crystals, 83 quadrupole couplings of various elements lay typically 10% from the measured ones, and within 25% four times in five, though small ones can be far off."}, "notes": ["The gradients are for atoms at rest. Vzz is the tensor's principal value of largest size. A coupling is the size of eQVzz/h, for the isotope's tabulated quadrupole moment Q (Stone, IAEA, INDC(NDS)-0833, 2021).", "Spin–orbit coupling is left out, which can move the gradients at and beside In. In our tests it moved some heavy elements' by next to nothing, and Bi's in Bi₂Se₃ by over half."], "caution": "Some of these results are doubtful; see the notes after them.", "structure": {"cell": {"a": 4.692, "c": 3.613}, "sites": [["Y", "1a", 0, 0, 0], ["In", "1d", "1/3", "2/3", 0.5], ["Al", "1f", "2/3", "1/3", 0.5]], "relaxed_in": "r²SCAN", "starting_structure": "a calculated one from the Alexandria database"}, "values": {"sites": {"Y": {"Vzz_1e21_V_per_m2": -4.34, "asymmetry": 0.0}, "In": {"Vzz_1e21_V_per_m2": 8.65, "asymmetry": 0.0, "isotope": "115In", "quadrupole_coupling_size_MHz": 161, "highest_NQR_line_MHz": 26.9}, "Al": {"Vzz_1e21_V_per_m2": 1.04, "asymmetry": 0.0, "Vzz_axis": "along c", "isotope": "27Al", "quadrupole_coupling_size_MHz": 3.68, "highest_NQR_line_MHz": 1.1}}}, "ground_state": {"method": "r²SCAN", "program": "dft", "energy_above_hull_meV_per_atom": 56, "magnetic_order": "none"}, "notes_on_the_results": {"notes": ["By Löwdin's projections, Al's p orbital along the axis of Vzz holds 0.76 electrons, and the two across it 0.75 each on average. These counts move charge from anions to cations, so they compare only between sites with like neighbours, and to about 0.03 electron. In our tests an imbalance of under 0.2 electron followed the gradient poorly.", "At Y and In, a coarser mesh of k-points may change the gradient by up to a quarter, or by 0.04 × 10²¹ V/m² where it is small."]}, "run_times": {"this_property": ["r²SCAN single point with electric field gradients (3 atoms, 17,856 k-points): 11 s on 16 vCPUs (AMD EPYC).", "r²SCAN single point with electric field gradients (3 atoms, 6,900 k-points): 29 s on 4 vCPUs (Intel Xeon).", "r²SCAN single point (3 atoms, 3,528 k-points): 12 s on 4 vCPUs (AMD EPYC).", "Together these used 5.7 vCPU-minutes."]}}